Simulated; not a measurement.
{"formula": "Rb3La2PuO6", "space_group": "C2/m", "property": "magnetic ground state among collinear orders", "method": {"name": "r²SCAN", "program": "dft", "known_error": "On compounds of Ce, Yb and the actinides in our tests, it told rightly whether a magnet has a net moment or is an antiferromagnet in 29 of 41, and gave moments to 30 of 43 that have no magnetic order."}, "notes": ["The moments are spins alone, and a site's is that within a sphere whose radius is about 0.4 of its atom's shortest bond.", "The values with spin–orbit coupling rest on a further run, with no atom moved and the spins started along c. All the others leave it out. A small change in an actinide's spin doesn't show that the coupling matters little.", "A partly filled 5f shell has several states in r²SCAN, and a calculation can end in one that is up to 0.1 eV per atom above the lowest, with another gap and another ranking of the magnetic orders.", "The moments on plutonium are the spins alone, without the orbital moment, which opposes the spin and is usually as large or larger. The real moments on plutonium, and their order, may be quite different, or they may vanish. With five 5f electrons plutonium's real moment is about 1 μB at most, and with six it is zero, so a larger spin here doesn't mean a larger real moment.", "r²SCAN puts the filled 5f levels of plutonium too high and the empty ones too low, so the real gap may be much wider than r²SCAN's, as it was by 1.5 to 2 eV in our tests of three dioxides.", "With spin–orbit coupling a gap in r²SCAN is usually too narrow, so it needn't be nearer the real one than the gap without."], "caution": "Some of these results are doubtful; see the notes after them.", "structure": {"cell": {"a": 6.418, "b": 11.071, "c": 6.874, "beta": 108.26}, "sites": [["Rb", "2a", 0, 0, 0], ["Rb", "4g", 0, 0.334, 0], ["La", "4h", 0, 0.1664, 0.5], ["Pu", "2d", 0, 0.5, 0.5], ["O", "4i", 0.2342, 0, 0.6823], ["O", "8j", 0.2235, 0.3374, 0.6811]], "relaxed_in": "r²SCAN", "starting_structure": "a calculated one from the Alexandria database"}, "values": {"magnetic_order": "antiferromagnetic", "kind_of_order_is_decided_in_this_method": true, "net_moment_μB_per_formula_unit": 0.0, "site_moments_μB": {"Pu": [4.39, -4.39]}, "with_spin_orbit": {"sizes_of_spin_moments_μB": {"Pu": 4.22}}, "without_it_on_the_same_k_points": {"sizes_of_spin_moments_μB": {"Pu": 4.39}}, "list_of_orders": [{"order": "the ground state's order (spins opposed in half of the Pu–Pu pairs at 6.40 Å, all at 6.42 Å and all at 6.87 Å)", "energy_meV_per_magnetic_atom": -1.0}, {"order": "spins opposed in half of the Pu–Pu pairs at 6.40 Å, all at 6.42 Å and none at 6.87 Å", "energy_meV_per_magnetic_atom": -0.9}, {"order": "spins opposed in all of the Pu–Pu pairs at 6.40 Å, none at 6.42 Å and none at 6.87 Å", "energy_meV_per_magnetic_atom": -0.4}, {"order": "spins opposed in all of the Pu–Pu pairs at 6.40 Å, none at 6.42 Å and all at 6.87 Å", "energy_meV_per_magnetic_atom": -0.4}, {"order": "parallel spins", "energy_meV_per_magnetic_atom": 0}]}, "ground_state": {"method": "r²SCAN", "program": "dft", "energy_above_hull_meV_per_atom": 5}, "notes_on_the_results": {"notes": ["By their coarse meshes of k-points, the list's energies can be several meV off.", "Spins are opposed in half of the Pu–Pu pairs at 6.40 Å and in all at 6.42 Å. The spins form alternating (1 1 −1) layers, 4.8 Å apart. With its spins parallel, the net moment is 5.00 μB per formula unit, which counts the spin outside the spheres too.", "This is the lowest state found from six collinear starts. The list's distances and energies, per Pu, are from rougher runs with fewer k-points, on the structure relaxed from parallel spins. With the full k-points, and relaxed only where that promised a gain, this state lies 1.0 meV per Pu below parallel spins. Relaxing this order promised next to no gain, so its structure is the one to which the parallel start relaxed. The list leaves out further states, from 0.0 up."]}}